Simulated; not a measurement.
{"formula": "YIr2Si2", "space_group": "P4/nmm", "property": "surface energy and work function", "of": {"face": "(1 0 1)", "terminations": ["IrSi, with IrSi at 0.49 Å and IrSi at 1.40 Å beneath it as cut", "2 Y, with IrSi at 0.95 Å beneath it as cut"]}, "method": {"name": "r²SCAN on a slab", "program": "dft", "known_error": "In our r²SCAN tests, work functions were 0.2 eV too low on average and up to 0.7 (37 faces of 16 crystals), and five elements' mean surface energies within 21% of measurement; compounds' are untested."}, "notes": ["The surface stress is rough: in our test on one face of a metal, it went from 0.8 to 1.9 N/m with the mesh and the thickness.", "The cut breaks 18.3 Y–Ir (3.12 to 3.23 Å), 18.3 Y–Si (3.15 to 3.17 Å), 9.1 Ir–Si (2.41 to 2.42 Å) and 4.6 Ir–Ir (2.90 Å) bonds per nm², for the two new faces together.", "The slab's two sides differ, so its energy and stress are their means, and any pair of numbers is in the order of the terminations.", "The slab is bare and stoichiometric. A learned potential (PET-OMat) chose its cut and starting positions, from which r²SCAN relaxed it, with its middle held. A reconstruction may have been missed, and no other thickness was tried.", "The values leave out spin–orbit coupling.", "The remaining notes are on the crystal's structure and ground state.", "A real form can lie above another if it is made at high pressure or temperature. DFT can also misrank two forms, as r²SCAN puts rutile above anatase, and hcp Co above bcc."], "caution": "The crystal's structure or ground state is in some doubt; see the notes after the results.", "structure": {"origin_choice": 2, "cell": {"a": 4.108, "c": 9.819}, "sites": [["Y", "2c", 0.25, 0.25, 0.2541], ["Ir", "2a", 0.75, 0.25, 0], ["Ir", "2c", 0.25, 0.25, 0.6288], ["Si", "2b", 0.75, 0.25, 0.5], ["Si", "2c", 0.25, 0.25, 0.8696]], "relaxed_in": "r²SCAN", "starting_structure": "a measured one from the Crystallography Open Database", "slab": {"atoms": 30, "thickness_A": 11.4, "surface_cell": {"a": 4.11, "b": 10.64, "gamma": 90.0}}}, "values": {"mean_surface_energy_J_per_m2": 1.95, "work_function_eV": [5.06, 2.64], "mean_tensile_surface_stress_averaged_over_directions_N_per_m": 1.4, "outer_atoms_move_out_from_slab_middle_A": [{"Ir": -0.3, "Si": -0.09}, {"Y": -0.3}]}, "ground_state": {"method": "r²SCAN", "program": "dft", "energy_above_hull_meV_per_atom": 28, "magnetic_order": "none"}, "notes_on_the_results": {"notes": ["Another cut of this face gives 1.91 J/m².", "The remaining notes are on the crystal's structure and ground state.", "The crystal lies 28 meV per atom above another structure of this formula, one from the Materials Project in space group I4/mmm."]}, "run_times": {"this_property": ["The learned potential PET-OMat, first guess at the structure, which DFT may not use (10 atoms): 8 s on 4 vCPUs (Intel Xeon).", "The learned potential PET-OMat, screening and relaxations of candidate slabs, 3 runs (at most 112 atoms): from 25 s (1 face) to 3.6 min (13 faces) on 16 vCPUs (AMD EPYC), summing to 4.8 min.", "r²SCAN relaxation in a fixed cell, 5 runs (cell with vacuum): from 19 s (40 atoms, 49 k-points, 5 steps) to 2.4 min (30 atoms, 36 k-points, 7 steps) on 16 vCPUs, summing to 4.7 min.", "r²SCAN single point, 9 runs: from 11 s (20 atoms, 700 k-points) to 1.7 min (30 atoms, 84 k-points, cell with vacuum) on 16 vCPUs, summing to 6.1 min.", "Together these used 4.2 vCPU-hours.", "These runs were for 5 cuts of its faces together."]}}